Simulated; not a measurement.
{"material": "amorphous Ta₀.₉Al₀.₁O₂.₀₆N₀.₂₃ on GaN", "family": "amorphous insulators on GaN and silicon carbide", "design": {"channel": "GaN", "host": "Ta", "guest": "Al", "share": 0.1, "nitrogen": 0.1}, "what": "one cell of amorphous Ta₀.₉Al₀.₁O₂.₀₆N₀.₂₃", "formula": "Al3Ta28N7O64", "method": "Quenched from the melt with the learned potential PET-MAD, which also gave the vibrations, and relaxed with its cell in r²SCAN (our DFT code). The gap with vibrations is from one snapshot, so its difference from the gap at rest is noisy. A gap is at Γ. It passes over one filled level for every 20 anions, and up to as many empty ones that are spread over fewer than ten atoms. The optical permittivity is from r²SCAN in VASP.", "check_against_measurements": {"summary": "Barriers for holes were compared with 18 photoemission values from three groups, mostly of simple oxides on GaN. A change of insulator within one group's values was 0.63 eV off, against 1.03 eV for predicting no change, but among the metal oxides alone it was hardly better than predicting no change. Barriers for electrons failed the same check (1.6 eV off, no better than no change), and oxynitrides, the interface's own dipole and the other properties are unchecked.", "properties": {"barrier for holes": {"bar": "missed, with an error in a change of 0.63 eV, where 0.5 was allowed and predicting no change gives 1.03", "least_change_taken_as_resolved": "0.65 eV"}}, "failed": {"barrier for electrons": "an error in a change of 1.63 eV, against a bar of 0.50 and 1.60 for predicting no change"}}, "known_limit": "Against 12 measured cases on GaN and SiC, ten of this method's conduction edges were within about 0.8 eV, as often high as low. MgO's was about 3 eV too low, and that of an oxide of Al and Ti 1.5 eV too high. So a change in the barrier for electrons between insulators was no better than predicting none.", "caveats": ["By our own rule, a cell is partly crystallised if its cations' strongest Bragg peak is over half a perfect crystal's. Glassy ones have 0.15 to 0.4 of it, and some lie between.", "The hybrid's gaps of these glasses can miss those of real films by about 2 eV either way. Silica's is 9.9 eV against a measured 8.9 (Afanas'ev and Stesmans, 2000), and MgO's barriers on GaN are 2.3 eV for holes and 0.1 for electrons, against a measured 1.2 and 2.8 (Supardan and colleagues, 2019)."], "quench_ps": 13.8, "partly_crystallised": false, "density_g_cm3": 6.629, "optical_permittivity_zz": 3.928, "gap_ev": {"r2scan": 3.453, "hse06": 4.293, "dielectric_dependent_pbe0": 5.083, "dielectric_dependent_pbe0_with_vibrations": 4.917}, "cations": {"Al": {"anions_around": 4.0, "median_bond_angstrom": 1.741}, "Ta": {"anions_around": 5.429, "median_bond_angstrom": 1.961}}, "largest_force_left_ev_angstrom": 0.045, "structure_from_learned_potential": {"lattice_angstrom": [[11.661, 0.0, 0.0], [0.0, 11.661, 0.0], [0.0, 0.0, 11.661]], "sites_fractional": [["O", 0.6326, 0.3845, 0.1079], ["Ta", 0.4597, 0.7839, 0.3861], ["Ta", 0.0709, 0.2529, 0.7936], ["O", 0.4642, 0.7365, 0.2295], ["Ta", 0.349, 0.1686, 0.2105], ["O", 0.1433, 0.5149, 0.5644], ["O", 0.3843, 0.2132, 0.5002], ["Ta", 0.8629, 0.171, 0.1837], ["O", 0.975, 0.855, 0.2613], ["O", 0.0144, 0.644, 0.977], ["Ta", 0.1916, 0.5566, 0.407], ["O", 0.0468, 0.8623, 0.7196], ["O", 0.6707, 0.6811, 0.8259], ["O", 0.6579, 0.3274, 0.8953], ["O", 0.8516, 0.2597, 0.5086], ["Ta", 0.2268, 0.38, 0.0296], ["O", 0.2667, 0.6149, 0.2641], ["N", 0.0616, 0.4626, 0.8082], ["Ta", 0.3243, 0.6165, 0.8963], ["O", 0.772, 0.4887, 0.5448], ["O", 0.2843, 0.5401, 0.0522], ["Ta", 0.7875, 0.9542, 0.9575], ["O", 0.472, 0.2289, 0.739], ["O", 0.9325, 0.6932, 0.7882], ["N", 0.9243, 0.2916, 0.7395], ["O", 0.8405, 0.4772, 0.9798], ["O", 0.0476, 0.4843, 0.3584], ["O", 0.5251, 0.9295, 0.3777], ["O", 0.2465, 0.4072, 0.3702], ["O", 0.6882, 0.2482, 0.6816], ["Ta", 0.6156, 0.1929, 0.8328], ["Ta", 0.8091, 0.3433, 0.6446], ["Ta", 0.5414, 0.7896, 0.8962], ["N", 0.9413, 0.8723, 0.9867], ["O", 0.793, 0.7416, 0.608], ["O", 0.4504, 0.6608, 0.0042], ["O", 0.448, 0.6807, 0.7941], ["Ta", 0.0982, 0.3367, 0.318], ["O", 0.551, 0.8818, 0.7663], ["Ta", 0.8083, 0.1077, 0.4695], ["O", 0.3014, 0.0717, 0.8467], ["O", 0.5794, 0.6652, 0.407], ["O", 0.135, 0.3903, 0.154], ["O", 0.6688, 0.8515, 0.9842], ["O", 0.1473, 0.9145, 0.9019], ["Ta", 0.198, 0.1049, 0.45], ["Ta", 0.4894, 0.0828, 0.4404], ["O", 0.8587, 0.0692, 0.3282], ["O", 0.8122, 0.4957, 0.7506], ["Ta", 0.8892, 0.8665, 0.6634], ["Ta", 0.9363, 0.5468, 0.874], ["O", 0.2892, 0.4538, 0.8679], ["Ta", 0.1893, 0.47, 0.7091], ["O", 0.3419, 0.0621, 0.3534], ["N", 0.2038, 0.2977, 0.6968], ["Ta", 0.3953, 0.6019, 0.1692], ["O", 0.2032, 0.7117, 0.9092], ["O", 0.0093, 0.0882, 0.143], ["Ta", 0.6428, 0.5201, 0.447], ["O", 0.6458, 0.1185, 0.4588], ["O", 0.7105, 0.4767, 0.3063], ["N", 0.8634, 0.9933, 0.5691], ["O", 0.1072, 0.7059, 0.41], ["O", 0.4588, 0.7772, 0.5662], ["Ta", 0.6098, 0.3512, 0.2597], ["Ta", 0.7206, 0.62, 0.6912], ["O", 0.4723, 0.4806, 0.2246], ["O", 0.2746, 0.6147, 0.7224], ["Al", 0.3963, 0.0333, 0.9586], ["O", 0.8043, 0.0235, 0.1012], ["Ta", 0.0155, 0.9303, 0.1302], ["Ta", 0.3622, 0.2832, 0.6425], ["O", 0.8301, 0.2528, 0.0528], ["Al", 0.7451, 0.3685, 0.0115], ["Ta", 0.1974, 0.9861, 0.7626], ["Ta", 0.1414, 0.8421, 0.3321], ["O", 0.0988, 0.2349, 0.4534], ["O", 0.9579, 0.2787, 0.2589], ["O", 0.7346, 0.089, 0.8764], ["O", 0.4328, 0.8873, 0.9578], ["Ta", 0.4201, 0.6198, 0.6253], ["O", 0.4675, 0.018, 0.581], ["N", 0.112, 0.9775, 0.4134], ["Ta", 0.0449, 0.7839, 0.8852], ["O", 0.221, 0.0722, 0.6053], ["N", 0.5785, 0.5713, 0.6212], ["O", 0.3414, 0.2922, 0.095], ["O", 0.1657, 0.8844, 0.1669], ["Al", 0.444, 0.8942, 0.6624], ["O", 0.3449, 0.6114, 0.4823], ["O", 0.7237, 0.2385, 0.2618], ["O", 0.3514, 0.0585, 0.1011], ["O", 0.1298, 0.2797, 0.9459], ["O", 0.5149, 0.1222, 0.9346], ["O", 0.3047, 0.8269, 0.3728], ["O", 0.5544, 0.3913, 0.4293], ["O", 0.8171, 0.9035, 0.7952], ["O", 0.2025, 0.1978, 0.2683], ["O", 0.3041, 0.8783, 0.7088], ["O", 0.377, 0.4418, 0.6368], ["O", 0.0657, 0.0968, 0.7765], ["O", 0.4925, 0.2104, 0.2818]]}, "structure_after_r2scan": {"lattice_angstrom": [[11.631, 0.098, 0.116], [0.098, 11.651, 0.359], [0.116, 0.359, 11.601]], "sites_fractional": [["O", 0.6237, 0.3835, 0.1094], ["Ta", 0.4581, 0.787, 0.3786], ["Ta", 0.0688, 0.255, 0.8067], ["O", 0.4616, 0.7403, 0.223], ["Ta", 0.3532, 0.1675, 0.2161], ["O", 0.1439, 0.5194, 0.5635], ["O", 0.381, 0.2104, 0.502], ["Ta", 0.8676, 0.1632, 0.179], ["O", 0.9981, 0.8626, 0.2293], ["O", 0.0065, 0.6339, 0.977], ["Ta", 0.1873, 0.5566, 0.401], ["O", 0.0482, 0.8726, 0.7366], ["O", 0.6703, 0.6702, 0.8265], ["O", 0.6482, 0.3274, 0.895], ["O", 0.8552, 0.2608, 0.5057], ["Ta", 0.2265, 0.3824, 0.0308], ["O", 0.2608, 0.6195, 0.2551], ["N", 0.0588, 0.4605, 0.8092], ["Ta", 0.3241, 0.6163, 0.8908], ["O", 0.7746, 0.495, 0.5371], ["O", 0.2908, 0.5384, 0.0498], ["Ta", 0.7846, 0.952, 0.9648], ["O", 0.4727, 0.2226, 0.7361], ["O", 0.9352, 0.6975, 0.7841], ["N", 0.9242, 0.2905, 0.7423], ["O", 0.8261, 0.4792, 0.9734], ["O", 0.0427, 0.4846, 0.3595], ["O", 0.5262, 0.9329, 0.3753], ["O", 0.2425, 0.4074, 0.3688], ["O", 0.6889, 0.2604, 0.6796], ["Ta", 0.618, 0.1935, 0.8319], ["Ta", 0.8156, 0.3455, 0.6378], ["Ta", 0.5453, 0.7838, 0.8978], ["N", 0.936, 0.8692, 0.9891], ["O", 0.7895, 0.7492, 0.6109], ["O", 0.4529, 0.6575, 0.9982], ["O", 0.4473, 0.6816, 0.7882], ["Ta", 0.0934, 0.3378, 0.318], ["O", 0.5533, 0.8751, 0.7613], ["Ta", 0.8106, 0.1117, 0.466], ["O", 0.2972, 0.0655, 0.8611], ["O", 0.5814, 0.669, 0.4017], ["O", 0.1336, 0.3989, 0.156], ["O", 0.6684, 0.8438, 0.9864], ["O", 0.1402, 0.9112, 0.9342], ["Ta", 0.1942, 0.1018, 0.4544], ["Ta", 0.4915, 0.0796, 0.4438], ["O", 0.8624, 0.0632, 0.327], ["O", 0.819, 0.4988, 0.7414], ["Ta", 0.8878, 0.8652, 0.6717], ["Ta", 0.9305, 0.5451, 0.8695], ["O", 0.287, 0.454, 0.8679], ["Ta", 0.1896, 0.4686, 0.7098], ["O", 0.3414, 0.061, 0.363], ["N", 0.2029, 0.2961, 0.7038], ["Ta", 0.3961, 0.6066, 0.1663], ["O", 0.1997, 0.7109, 0.9022], ["O", 0.0125, 0.0918, 0.1139], ["Ta", 0.6429, 0.5208, 0.4428], ["O", 0.6471, 0.114, 0.4682], ["O", 0.71, 0.4772, 0.3015], ["N", 0.8636, 0.9965, 0.573], ["O", 0.1065, 0.7089, 0.4004], ["O", 0.449, 0.7781, 0.5618], ["Ta", 0.6136, 0.3502, 0.2654], ["Ta", 0.7166, 0.6199, 0.687], ["O", 0.4731, 0.4863, 0.2314], ["O", 0.2742, 0.6148, 0.7177], ["Al", 0.4009, 0.0279, 0.9671], ["O", 0.793, 0.0281, 0.1003], ["Ta", 0.0533, 0.9405, 0.0946], ["Ta", 0.3614, 0.2801, 0.6409], ["O", 0.8256, 0.2556, 0.052], ["Al", 0.7332, 0.3675, 0.0082], ["Ta", 0.1951, 0.9861, 0.7761], ["Ta", 0.141, 0.8513, 0.3239], ["O", 0.0935, 0.2324, 0.4568], ["O", 0.9655, 0.2673, 0.2517], ["O", 0.741, 0.0915, 0.8719], ["O", 0.4371, 0.8827, 0.96], ["Ta", 0.4168, 0.6177, 0.6174], ["O", 0.4598, 0.0115, 0.5847], ["N", 0.1101, 0.9788, 0.4139], ["Ta", 0.0382, 0.7788, 0.8921], ["O", 0.2097, 0.0655, 0.6161], ["N", 0.5769, 0.5691, 0.6182], ["O", 0.3431, 0.294, 0.0974], ["O", 0.1967, 0.9028, 0.1663], ["Al", 0.4391, 0.8832, 0.6664], ["O", 0.3484, 0.6129, 0.4713], ["O", 0.7309, 0.2392, 0.2679], ["O", 0.3648, 0.0598, 0.1104], ["O", 0.1289, 0.2812, 0.9572], ["O", 0.5184, 0.1154, 0.9348], ["O", 0.3048, 0.8301, 0.3682], ["O", 0.558, 0.3889, 0.4345], ["O", 0.809, 0.9019, 0.7984], ["O", 0.2042, 0.1995, 0.2742], ["O", 0.3017, 0.877, 0.7267], ["O", 0.374, 0.4397, 0.6352], ["O", 0.0661, 0.0985, 0.8009], ["O", 0.4949, 0.2098, 0.2868]]}, "run_times": ["r²SCAN and HSE06 on the channel's crystal in our DFT code (4 atoms): 11 s on 16 vCPUs (Intel Xeon).", "melt, quench and vibrations of the glass with PET-MAD, 6 runs (102 atoms): 1,990 to 2,367 s each on 4 vCPUs (AMD EPYC).", "r²SCAN relaxation of the glass in our DFT code, 6 runs (102 atoms): 331 to 698 s each on 16 vCPUs (Intel Xeon).", "levels of the glass in our DFT code, once with HSE06 and twice with dielectric-dependent PBE0, 6 runs (102 atoms): 320 to 874 s each on 16 vCPUs (Intel Xeon).", "melt and quench of the insulator on the channel with PET-MAD, 10 runs (282 atoms): 1,051 to 4,393 s each on 16 vCPUs (AMD EPYC, Intel Xeon).", "r²SCAN relaxation of the stack in our DFT code, 10 runs (372 atoms): 509 to 1,894 s each on 16 vCPUs (Intel Xeon)."]}